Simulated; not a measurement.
{"formula": "LaIr2Ge2", "space_group": "P4/nmm", "property": "electric field gradients and quadrupole couplings", "method": {"name": "r²SCAN", "program": "dft", "known_error": "These runs use's own PAW data, which differ from the ground state's."}, "notes": ["The gradients are for atoms at rest. Vzz is the tensor's principal value of largest size. A coupling is the size of eQVzz/h, for the isotope's tabulated quadrupole moment Q (Stone, IAEA, INDC(NDS)-0833, 2021). A site's number counts its element's sites in the structure's order.", "Spin–orbit coupling is left out, which can move the gradients at and beside Ir. In our tests it moved some heavy elements' by next to nothing, and Bi's in Bi₂Se₃ by over half."], "caution": "Some of these results are doubtful; see the notes after them.", "values": {"sites": {"La": {"Vzz_1e21_V_per_m2": 4.1, "asymmetry": 0.0, "isotope": "139La", "quadrupole_coupling_size_MHz": 20.4, "highest_NQR_line_MHz": 4.38}, "Ir1": {"Vzz_1e21_V_per_m2": 6.55, "asymmetry": 0.0, "Vzz_axis": "along c", "isotope": "191Ir", "quadrupole_coupling_size_MHz": 129, "highest_NQR_line_MHz": 64.6}, "Ir2": {"Vzz_1e21_V_per_m2": -5.6, "asymmetry": 0.0, "Vzz_axis": "along c (towards a neighbouring Ge)", "isotope": "191Ir", "quadrupole_coupling_size_MHz": 110, "highest_NQR_line_MHz": 55.2}, "Ge1": {"Vzz_1e21_V_per_m2": -5.95, "asymmetry": 0.0, "isotope": "73Ge", "quadrupole_coupling_size_MHz": 28.2, "highest_NQR_line_MHz": 4.7}, "Ge2": {"Vzz_1e21_V_per_m2": -4.89, "asymmetry": 0.0, "isotope": "73Ge", "quadrupole_coupling_size_MHz": 23.2, "highest_NQR_line_MHz": 3.86}}}, "structure": {"origin_choice": 2, "cell": {"a": 4.292, "c": 10.151}, "sites": [["La", "2c", 0.25, 0.25, 0.2562], ["Ir", "2a", 0.75, 0.25, 0], ["Ir", "2c", 0.25, 0.25, 0.6266], ["Ge", "2b", 0.75, 0.25, 0.5], ["Ge", "2c", 0.25, 0.25, 0.8706]], "relaxed_in": "r²SCAN", "starting_structure": "a calculated one from the Materials Project"}, "ground_state": {"method": "r²SCAN", "program": "dft", "energy_above_hull_meV_per_atom": 0, "magnetic_order": "none"}, "notes_on_the_results": {"notes": ["By Löwdin's projections in the DFT code, Ir1's d orbitals hold 8.08 electrons, and dxy + dx²−y² − (dxz + dyz)/2 − dz² is −0.21, with z along the axis of Vzz; Ir2's d orbitals hold 8.11 electrons, and dxy + dx²−y² − (dxz + dyz)/2 − dz² is −0.07, with z along the axis of Vzz. These counts move charge from anions to cations, so they compare only between sites with like neighbours, and to about 0.03 electron. A positive imbalance makes Vzz more positive, but uneven p orbitals, which aren't counted, often outweigh it.", "The gradient at Ir1 and Ir2 is less sure than the known error says.", "At La, Ge1 and Ge2, a coarser mesh of k-points may change the gradient by up to a quarter, or by 0.04 × 10²¹ V/m² where it is small."]}, "run_times": {"this_property": ["r²SCAN single point with electric field gradients (10 atoms, 2,250 k-points): 2.3 min on 4 vCPUs (Intel Xeon).", "r²SCAN single point with electric field gradients on a coarser k-mesh as a check (10 atoms, 968 k-points): 57 s on 4 vCPUs (Intel Xeon).", "r²SCAN single point (10 atoms, 486 k-points): 23 s on 4 vCPUs (AMD EPYC).", "Together these used 14 vCPU-minutes."]}}